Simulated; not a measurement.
{"formula": "Zn2TeSe", "space_group": "R3m", "property": "point defect", "of": {"defect": "Se on Te's site"}, "method": {"name": "HSE06 supercell at one k-point, with the atoms held where r²SCAN+rVV10 left them after a search in PBEsol, and corrected for its size", "program": "VASP 6.6.1, with our DFT code for the band gap and the permittivities, and pydefect 0.10.1 for the correction", "known_error": "This sort of defect wasn't checked systematically, but donors' levels deeper than 0.1 eV were 0.3 eV from measured ones on average, and anion vacancies' 0.5 eV."}, "notes": ["Charges from +2 to −2 were calculated, in a supercell of 48 atoms whose images lie 11.0 Å apart. There, at one mean-value k-point, away from Γ, VASP relaxed 15 defect structures with PBEsol, and then, with r²SCAN+rVV10, the best at each charge that the defect held. A relaxation stops, often at its first step in the second functional, once it is predicted to gain under 4 meV more in the first or 8 meV in the second, and that gain is counted. One that runs out of steps may have up to 50 meV left. The size correction (after Kumagai and Oba) uses a static permittivity of 10.0 to 10.2 by axis.", "An electron that might trap itself beside it wasn't sought. Only the nearest neighbours are listed, so longer bonds may be left out.", "The remaining notes are on the crystal's structure and ground state.", "Without spin–orbit coupling, a narrow gap in r²SCAN+rVV10 of a compound of Sb, Te, Hg or Tl can be too wide as well as too narrow.", "With spin–orbit coupling a gap in r²SCAN+rVV10 is usually too narrow, so it needn't be nearer the real one than the gap without."], "caution": "The crystal's structure or ground state is in some doubt; see the notes after the results.", "structure": {"cell": {"a": 4.151, "c": 20.311}, "sites": [["Zn", "3a", 0, 0, 0], ["Zn", "3a", 0, 0, 0.4894], ["Te", "3a", 0, 0, 0.6189], ["Se", "3a", 0, 0, 0.1201]], "relaxed_in": "r²SCAN+rVV10", "starting_structure": "a calculated one from the Materials Project"}, "values": {"host_band_gap_eV": 1.55, "stable_charges": [0], "transition_levels": []}, "ground_state": {"method": "r²SCAN+rVV10", "program": "our DFT code", "energy_above_hull_meV_per_atom": 31, "magnetic_order": "none"}, "notes_on_the_results": {"notes": ["VASP then ran HSE06 on one of the defect's structures and on the perfect cell, with the atoms held. Those are the states that were stable in r²SCAN or might become so, and the hybrid hasn't tested any other charge. The valence-band top is the perfect cell's highest level, moved by r²SCAN's step from its k-point to the true top, and the gap of 1.5 eV is HSE06's by our DFT code. These values leave out spin–orbit coupling, which narrows the ground state's gap by 0.26 eV.", "The defect is neutral at every Fermi level, with no level found in the gap. No positive state was found to be stable in the gap. No negative state was found to be stable in the gap.", "Counting from the valence-band top, the study from r²SCAN+rVV10's energies, in the same gap, has no level in the gap.", "At a charge of 0, it has 4 Zn at 2.45 to 2.51 Å, where Te had 4 Zn at 2.59 to 2.63 Å.", "The remaining notes are on the crystal's structure and ground state.", "Another structure of this formula, one from Alexandria in space group I-42d, lies 17 meV per atom below the crystal."]}, "run_times": {"this_property": ["Our DFT code, r²SCAN single point, 2 runs (4 atoms): 4 s (108 k-points) and 7 s (392 k-points) on 4 vCPUs.", "Our DFT code, r²SCAN single point with band energies, 3 runs (4 atoms): from 5 s (108 k-points, bands at 68 k-points) to 9 s (108 k-points, bands at 3 k-points) on 4 vCPUs, summing to 19 s.", "Our DFT code, HSE06 single point (4 atoms, 196 k-points): 26 s on 16 vCPUs (Intel Xeon).", "Our DFT code, r²SCAN DFPT Γ-point phonons, permittivity and Born charges with their ground state (4 atoms, 256 k-points, 864-point k-mesh for the density and further k-points of its own for the field's response): 2.5 min on 4 vCPUs (Intel Xeon Platinum 8488C).", "pydefect, finite-size charge corrections, 12 runs: 2 to 4 s each on 4 vCPUs (AMD EPYC), summing to 30 s.", "Its runs, timed or not, include those on the perfect crystal, and the semilocal search for the defect's structures."]}}